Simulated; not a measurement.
{"formula": "SrFeHf2N4", "space_group": "Cmcm", "property": "relaxed structure and formation energy", "method": {"name": "r²SCAN", "program": "dft", "known_error": "On magnetic metals in our tests, it missed measured formation enthalpies by 0.08 eV per atom and volumes by 2% on average. Its competing phases and elements may have used any of our builds. Put on one zero, their energies agreed within 0.13 meV per atom in nine of ten, but about one magnetic run in fifty ended in another state."}, "notes": ["A learned potential took the relaxation's first steps, and DFT finished it. No distortion of lower symmetry was looked for, except any that an order of spins or orbitals brings, so the crystal may be unstable against one.", "The values with spin–orbit coupling rest on a further run, with no atom moved and the spins started along c. All the others leave it out.", "The hull is built from a list of measured and predicted phases of these elements, in the same method. Most of those were relaxed by a learned potential and then loosely by DFT, which in a few left the potential's cell as it was.", "In our tests the cohesive energies of 22 transition metals missed by 0.4 eV per atom on average, and a compound carries its elements' errors in proportion.", "The states at the Fermi level are averaged over about 0.1 eV.", "A label such as N1 counts that element's sites, in the structure's order.", "Our list of phases has no other structure of this formula, so none was compared.", "r²SCAN can give a metal moments that are too large, or that the real one lacks, and can choose the wrong order."], "caution": "Some of these results are doubtful; see the notes after them.", "values": {"formation_energy_eV_per_atom": -1.391, "energy_above_hull_meV_per_atom": 19, "cohesive_energy_eV_per_atom": 6.18, "band_gap_eV": 0.0, "states_at_fermi_level_per_eV_per_atom": 0.23, "unenhanced_sommerfeld_coefficient_mJ_per_K2_per_mol_of_atoms": 0.53, "density_g_per_cm3": 9.03, "volume_Å3_per_atom": 12.8, "magnetic_order": "antiferromagnetic", "kind_of_order_is_decided_in_this_method": true, "net_moment_μB_per_formula_unit": 0.0, "formation_energy_with_spin_orbit_eV_per_atom": -1.388, "band_gap_with_spin_orbit_eV": 0.0, "states_at_fermi_level_with_spin_orbit_per_eV_per_atom": 0.23, "dimensions_of_bonding": 3, "is_polar": false, "nearest_neighbours_Å": {"Fe–N": 1.91, "Hf–N": 2.11, "Sr–N": 2.56}, "neighbours": {"Sr": "8 N (2 at 2.56, 4 at 2.77 and 2 at 3.02 Å) and 3 Fe (1 at 3.00 and 2 at 3.05 Å) [1 more N at 3.61 Å]", "Fe": "4 N (2 at 1.91 and 2 at 1.93 Å) and 4 Hf at 2.82 Å [FeN₄ tetrahedron, angles 107 to 115°]", "Hf": "6 N at 2.11 to 2.34 Å, 2 Fe at 2.82 Å and 5 Hf (1 at 3.16 and 4 at 3.27 Å) [HfN₆ octahedron, uneven bonds, angles 83 to 99°]", "N1": "4 Hf at 2.28 Å and 2 Sr at 3.02 Å", "N2": "2 Fe at 1.93 Å (115° apart), 2 Hf at 2.34 Å and 2 Sr at 2.56 Å", "N3": "1 Fe at 1.91 Å, 3 Hf (1 at 2.11 and 2 at 2.27 Å) and 2 Sr at 2.77 Å"}, "shortest_distances_of_other_pairs_Å": {"Sr–Sr": 3.27, "Fe–Fe": 3.27, "Sr–Hf": 3.74}, "lowest_mixture_of_other_formulas": [{"formula": "SrHf4N6", "space_group": "Cmcm", "share_of_atoms": 0.688, "formation_energy_eV_per_atom": -1.823, "structure_is_from": "Alexandria"}, {"formula": "Sr3Fe3N5", "space_group": "P-1", "share_of_atoms": 0.229, "formation_energy_eV_per_atom": -0.65, "structure_is_from": "the Materials Project"}, {"formula": "Fe8N", "space_group": "I4/mmm", "share_of_atoms": 0.054, "formation_energy_eV_per_atom": -0.06, "structure_is_from": "the Materials Project"}, {"formula": "FeN", "space_group": "F-43m", "share_of_atoms": 0.03, "formation_energy_eV_per_atom": -0.15, "structure_is_from": "the Materials Project"}], "energy_above_that_mixture_meV_per_atom": 19}, "structure": {"cell": {"a": 3.272, "b": 11.15, "c": 11.225}, "sites": [["Sr", "4c", 0, 0.1, 0.25], ["Fe", "4c", 0, 0.831, 0.25], ["Hf", "8f", 0, 0.367, 0.0491], ["N", "4a", 0, 0, 0], ["N", "4c", 0, 0.4236, 0.25], ["N", "8f", 0, 0.2611, 0.6067]], "relaxed_in": "r²SCAN", "before_relaxation": {"source": "a calculated one from the Alexandria database", "space_group": "Cmcm", "cell": {"a": 3.257, "b": 11.118, "c": 11.241}, "sites": [["Sr", "4c", 0, 0.1017, 0.25], ["Fe", "4c", 0, 0.8337, 0.25], ["Hf", "8f", 0, 0.3657, 0.0482], ["N", "4a", 0, 0, 0], ["N", "4c", 0, 0.4139, 0.25], ["N", "8f", 0, 0.2596, 0.6082]]}}, "notes_on_the_results": {"notes": ["Through its 8 N, Sr shares faces with 2 Sr, edges with 3 Fe and 10 Hf, and corners with 2 Sr, 2 Fe and 4 Hf. Through its 4 N, Fe shares edges with 3 Sr and 4 Hf, and corners with 2 Sr, 2 Fe (Fe–N–Fe 115°) and 2 Hf. Through its 6 N, Hf shares edges with 5 Sr, 2 Fe and 5 Hf, and corners with 2 Sr, 1 Fe and 3 Hf (Hf–N–Hf 149 to 180°).", "The formation energy is relative to fcc Sr (ferromagnetic in r²SCAN, unlike the real metal; the moments lower that metal by about 8 meV per Sr atom), ferromagnetic bcc Fe, hcp Hf and N₂ molecules.", "In its magnetic order, a distortion strains the crystal by up to 0.4% and shifts atoms by up to 0.05 Å, which is averaged out in the structure that is given. Before that averaging, Fe has 4 N (1 at 1.90, 2 at 1.91 and 1 at 1.97 Å).", "It has no gap, as the valence and conduction bands overlap, by at least 0.44 eV.", "With spin–orbit coupling it has no gap, as the valence and conduction bands overlap by at least 0.44 eV. Without it there is none, as they overlap by at least 0.44 eV. The two overlaps come from different k-points, so a change in them needn't all be the coupling's.", "Without a U, r²SCAN may turn an insulating nitride with moments into a metal: in our tests HSE06 opened a gap of over 0.3 eV in 12 of 40 such metals."]}, "run_times": {"relaxation_and_ground_state": ["The learned potential PET-OMat, first guess at the structure, which DFT may not use (16 atoms): 11 s on 4 vCPUs (AMD EPYC).", "r²SCAN single point, 2 runs (16 atoms): 27 s (240 k-points, light settings) and 37 s (48 k-points, spin-polarised) on 4 vCPUs (Intel Xeon).", "r²SCAN single point, 20 runs (spin-polarised): from 10 s (16 atoms, 288 k-points, light settings) to 4.7 min (64 atoms, 72 k-points, light settings) on 16 vCPUs, summing to 23 min.", "r²SCAN relaxation, 7 runs: from 24 s (16 atoms, 192 k-points, 7 steps) to 4.9 min (64 atoms, 48 k-points, spin-polarised, 6 steps) on 16 vCPUs, summing to 15 min.", "r²SCAN single point with band energies, 3 runs (32 atoms, 320 k-points, spin-polarised): from 3.3 min (bands at 15 k-points) to 6.1 min (bands at 193 k-points) on 16 vCPUs (Intel Xeon), summing to 13 min.", "r²SCAN single point with density of states (32 atoms, 48 k-points, 384-point k-mesh for the density of states, spin-polarised): 48 s on 16 vCPUs (AMD EPYC).", "r²SCAN+SOC single point with density of states (32 atoms, 48 k-points, 384-point k-mesh for the density of states): 2.9 min on 16 vCPUs (AMD EPYC).", "r²SCAN+SOC single point with band energies (32 atoms, 48 k-points, bands at 15 k-points): 3.7 min on 16 vCPUs (Intel Xeon).", "Together these used 16 vCPU-hours."]}}